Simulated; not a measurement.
{"formula": "CaYbBr4", "space_group": "C2/m", "property": "spin–orbit splittings at the band edges", "method": {"name": "r²SCAN with spin–orbit coupling", "program": "dft", "known_error": "In our tests on 11 semiconductors with no atom heavier than tellurium, r²SCAN's split-off energies were typically 5% under the measured ones (in Carrier and Wei, arXiv:cond-mat/0403409), while its gaps are usually too narrow, and its spin splittings have had only one test against measurement (Sakano et al., arXiv:1205.3005)."}, "notes": ["The bands, and so the gap, were made self-consistent with spin–orbit coupling, with no atom moved.", "The crystal has an inversion, which with time reversal keeps every level twofold, so no band's spins are split.", "Coordinates of k are in the reciprocal axes of the conventional cell.", "The remaining notes are on the crystal's structure and ground state.", "r²SCAN binds trivalent Yb too weakly, by about 0.6 eV for each Yb atom beyond its usual error, and divalent YbCl₂ by 0.4, in our tests against measurement.", "r²SCAN puts ytterbium's filled 4f states too high, so the real gap may be much wider than r²SCAN's.", "With spin–orbit coupling a gap in r²SCAN+rVV10 is usually too narrow, so it needn't be nearer the real one than the gap without."], "values": {"r²SCAN_gap_without_the_coupling_eV": 1.04, "r²SCAN_gap_with_the_coupling_eV": 0.54, "valence_top_at": "Γ", "conduction_bottom_at": "zone-boundary point k = (0.5, 0.5, −0.5)", "valence_spin_splitting_meV": 0, "valence_spin_splitting_coefficient_α_eV_Å": 0, "conduction_spin_splitting_meV": 0, "conduction_spin_splitting_coefficient_α_eV_Å": 0}, "structure": {"cell": {"a": 14.487, "b": 4.191, "c": 7.26, "beta": 120.07}, "sites": [["Ca", "2a", 0, 0, 0], ["Yb", "2d", 0, 0.5, 0.5], ["Br", "4i", 0.1259, 0, 0.4603], ["Br", "4i", 0.3744, 0, 0.0421]], "relaxed_in": "r²SCAN+rVV10", "starting_structure": "a calculated one from the Open Quantum Materials Database"}, "ground_state": {"method": "r²SCAN+rVV10", "program": "dft", "energy_above_hull_meV_per_atom": 1, "magnetic_order": "none"}, "notes_on_the_results": {"notes": ["Without the coupling, neither edge is a threefold level that lies clear of the other bands, so no split-off energy is given."]}, "run_times": {"this_property": ["r²SCAN single point, 2 runs (6 atoms): 7 s (48 k-points) and 13 s (225 k-points) on 4 vCPUs (Intel Xeon).", "r²SCAN single point with band energies, 2 runs (6 atoms, 48 k-points): 11 s (bands at 32 k-points) and 25 s (bands at 106 k-points) on 4 vCPUs (Intel Xeon).", "r²SCAN+SOC single point with band energies (6 atoms, 48 k-points, with a search for the band edges over many further k-points): 11 s on 16 vCPUs (Intel Xeon).", "Together these used 6.7 vCPU-minutes."]}}